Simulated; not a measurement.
{"formula": "Y4Si2O7S3", "space_group": "I4_1/amd", "property": "point defect", "of": {"defect": "N on O's site", "site": ["O", "8e", 0, 0.25, 0.1482]}, "method": {"name": "r²SCAN supercell at one k-point, searched from several starting structures in PBEsol, relaxed in VASP, given its energies by single points in our DFT code, corrected for its size, and set against HSE06's band edges", "program": "VASP 6.6.1 for the supercells' structures, with our DFT code for their energies, our DFT code for the band edges and the permittivity, and pydefect 0.10.1 for the correction", "known_error": "Twenty-four acceptors' levels were 0.26 eV from measured ones on average, and mostly too deep, and localised holes were up to 0.8 eV too deep; formation energies were 0.5 eV off for Schottky and Frenkel pairs, nearly all in halides, and a like calculation of neutral oxygen vacancies was 0.8 eV off. All those tests but the oxygen vacancies' had VASP's energies for the supercells, and not our DFT code's. The cells weren't relaxed again in our DFT code, which would usually change the energies only slightly. A capture's relaxation and emission peak are more sensitive to that."}, "notes": ["The remaining notes are on the crystal's structure and ground state.", "The gap in r²SCAN is typically 20 to 30% too narrow, by our tests."], "structure": {"origin_choice": 2, "cell": {"a": 11.674, "c": 13.638}, "sites": [["Y", "16g", 0.1718, 0.4218, 0.875], ["Y", "16h", 0, 0.0136, 0.3409], ["Si", "16h", 0, 0.1249, 0.0961], ["O", "8e", 0, 0.25, 0.1482], ["O", "16h", 0, 0.0178, 0.1738], ["O", "32i", 0.1224, 0.1089, 0.0415], ["S", "4a", 0, 0.75, 0.125], ["S", "4b", 0, 0.25, 0.375], ["S", "16f", 0.3535, 0, 0]], "relaxed_in": "r²SCAN", "starting_structure": "a measured one from the Crystallography Open Database"}, "values": {"host_band_gap_eV": 3.53, "stable_charges": null, "transition_levels": [{"charges": "+1/0", "above_valence_band_eV": null, "below_conduction_band_eV": null}, {"charges": "0/-1", "above_valence_band_eV": null, "below_conduction_band_eV": null}], "formation_energy_with_fermi_level_at_valence_band_top_eV": {"+3": null, "+1": null, "0": 1.4, "-1": 2.31}, "formation_energy_with_fermi_level_in_mid_gap_eV": 0.55, "growth_for_these_energies": {"favours_the_defect": "most", "chemical_potentials_from_elements_at_0_K_eV": {"N": -1.03, "O": -3.74}, "in_equilibrium_with": ["N₂ gas at 1000 K and 1 bar", "solid Y₂S₃ (structure by analogy)", "solid Y₂SiO₄S (structure by analogy)", "solid Si₂ON₂ from the Materials Project"]}, "unpaired_electrons": {"+1": null, "0": 1, "-1": 0}, "capture_of_a_carrier": {"charge_before": 0, "captures": "electron", "zero_phonon_line_eV": 2.62, "relaxation_energy_eV": 0.76, "mean_phonon_energy_meV": 54, "huang_rhys_factor": 13.9, "classical_barrier_to_nonradiative_capture_eV": 1.14, "emission_peak_if_radiative_eV": 1.86, "emission_width_at_300_K_eV": 0.54}}, "ground_state": {"method": "r²SCAN", "program": "our DFT code", "energy_above_hull_meV_per_atom": 0, "magnetic_order": "none"}, "notes_on_the_results": {"notes": ["Charges from +3 to −1 were calculated, in a supercell of 64 atoms whose images lie 10.7 Å apart. There, at one mean-value k-point, away from Γ, VASP relaxed 19 defect structures with PBEsol, and then, with r²SCAN, the best at each charge that the defect held. A relaxation stops, often at its first step in the second functional, once it is predicted to gain under 4 meV more in the first or 8 meV in the second, and that gain is counted. One that runs out of steps may have up to 50 meV left. The size correction (after Kumagai and Oba) uses a static permittivity of 16.4 to 19.5 by axis. Of three sites it is on the one that is lowest at a charge of −1, by 0.25 and 0.29 eV in PBEsol. Its other charges were started only there, and on another site its levels may differ.", "Aligned by the mean electrostatic potential, HSE06's valence-band top lies 0.43 eV below r²SCAN's, and its conduction-band bottom 0.13 eV above r²SCAN's, whose gap is 2.97 eV with the supercell's settings. Unless it is said below, a deep level stays put while those edges move, so its depth changes by that edge's shift.", "The formation energies and levels are from single points in our DFT code with r²SCAN, at the same k-point, on the structures that VASP relaxed: the perfect cell's and the defect's at charges of +3, +2, +1, 0 and −1, and also as the trapped hole distorts it. The elements' energies are our DFT code's too, as the chemical potentials are. The structures, the spins, the orbitals that decide which states count and the relaxation that follows a capture are VASP's. So are r²SCAN's own gap and band edges above, and the energy by which the perfect crystal traps a carrier, which therefore compares only roughly with the energies here.", "At the level (0/−1) the hole is localised on a single S (one with 4 Y neighbours). Its energy is taken from the orbital that it empties, in the distorted cell with that orbital filled, since r²SCAN would spread it out, and moves with the valence-band top from r²SCAN to HSE06.", "At a charge of −1, it has 2 Si at 1.64 Å and 1 Y at 2.40 Å, where O had 2 Si at 1.62 Å, and lies 0.4 Å off the site. At a charge of +1, it has 2 Si at 1.75 Å and 1 S at 1.77 Å, where O had 2 Si at 1.62 Å, and lies 0.4 Å off the site, and one S atom has moved 0.9 Å towards the defect's site. At a charge of 0 the defect has the localised hole. 71% of its orbital is on one S. The S's 4 bonds to Y, of 2.83 to 2.86 Å, lengthen by 0.08 Å.", "At a charge of +3 it or the atoms near it can rearrange, but the best such structure that was found didn't come out stable: it has 2 Si at 1.73 to 1.75 Å and 1 S at 1.76 Å, where O had 2 Si at 1.62 Å, and lies 0.4 Å off the site, and one O atom has moved 1.0 Å off its site, and one O and one S have formed a bond of 1.78 Å.", "At a charge of 0 the defect can capture an electron from the conduction-band bottom, which frees 2.62 eV. The atoms then move, by 2.0 amu^½ Å in mass-weighted distance, and give 0.76 eV to phonons, so the emission peaks at 1.86 eV. Of that relaxation, 0.32 eV is the correction for the cell's size, mostly for the ions' polarisation beyond it. The motion and its forces are only those within the cell. By the forces that set off that motion, the phonons' mean energy is 54 meV, and so the Huang–Rhys factor is 14. That makes the band 0.48 eV wide at half its height in the cold, and 0.54 eV at 300 K. The two states' parabolas cross 1.1 eV up, which is the classical barrier to capture without light. Any error in HSE06's gap passes into these energies. Stiff modes rule the phonons' mean energy, so the Huang–Rhys factor is a lower bound. In our tests in GaN, this method's emission peaks were 0.15 to 0.9 eV too low.", "A state at a charge of +2 isn't counted, since this method can't put a further, loosely held hole on the same footing as the trapped first one.", "By this method a hole also traps itself in the perfect crystal, by 0.71 eV, so no more than the rest of its depth binds it to the defect.", "N₂ and O₂ are taken as no richer than at 1000 K and 1 bar, and all else is at 0 K. With the Fermi level less than 1.22 eV below the conduction-band bottom its energy is below zero, so it would form until it had pushed the Fermi level back.", "By this method, the last hole at a charge of +1 is bound hardly more deeply, if at all, than one that traps itself in the perfect crystal, which gains 0.71 eV with its self-interaction avoided. So it may belong or pass to the host, and that charge may not be stable. The charge 0 came out stable by no more than this method's error, so it may not be stable at all. Only the nearest neighbours are listed, so longer bonds may be left out. HSE06 often makes so wide a gap too narrow, by a few tenths of an eV or, in the widest, by over 2 eV, so levels may lie further from one edge or both than is given, and one just inside the true gap may be missed. The edges' error also passes into the formation energies of charged states, and of those with a shallow or localised carrier.", "With two or more holes, this defect may have a lower structure than the search found, since the atoms around it can then bond or move in more ways than were tried. So the values that this is likeliest to change aren't given, and the others are for the structures that were found."]}, "run_times": {"this_property": ["Our DFT code, r²SCAN single point (64 atoms, 16 k-points): 24 s on 4 vCPUs (Intel Xeon 6975P-C).", "Our DFT code, HSE06 single point with band energies (64 atoms, 16 k-points, bands at 1 k-point): 4.5 min on 32 vCPUs (AMD EPYC).", "Our DFT code, r²SCAN single point with band energies (64 atoms, 3×3×3 k-mesh, bands at 4 k-points): 14 s on 16 vCPUs (AMD EPYC).", "Our DFT code, r²SCAN DFPT Γ-point phonons, permittivity and Born charges with their ground state (64 atoms, 16 k-points, further k-points of its own for the field's response): 3.7 min on 16 vCPUs (AMD EPYC).", "pydefect, finite-size charge corrections, 34 runs: 2 to 4 s each on 4 vCPUs (AMD EPYC), summing to 83 s.", "Our DFT code, r²SCAN single point, 7 runs (64 atoms, 1 k-point): from 19 s (charged cell) to 35 s (spin-polarised, charged cell) on 4 vCPUs (Intel Xeon), summing to 3.0 min.", "Our DFT code, r²SCAN single point with band energies (64 atoms, 3×3×3 k-mesh, bands at 11 k-points): 77 s on 4 vCPUs (Intel Xeon).", "Its runs, timed or not, include those on the perfect crystal, and any on an element, but not those behind its hull of competing phases."]}}